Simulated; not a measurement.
{"formula": "PdSnSe", "space_group": "Pca2_1", "property": "Bader charges", "method": {"name": "r²SCAN, with Bader's analysis of the density", "program": "our DFT code", "known_error": "In our tests on over 100 crystals, our DFT code's and VASP's mean charges of an element differed by 0.01 e in the median, and by about 0.3 e at most, in perchlorates, where our DFT code's match a calculation with all the electrons."}, "notes": ["A Bader charge is not an oxidation state: in a salt it's usually smaller, and in an alloy it also counts how the atoms share the space.", "Our own script averages the atoms' charges, and gives any maximum of the density on a bond between two like atoms of a non-metal or metalloid to those atoms.", "Electrons between the atoms, as in an electride, count as an atom's unless the density has a maximum there.", "The values leave out spin–orbit coupling."], "caution": "The crystal's structure or ground state is in some doubt; see the notes after the results.", "values": {"mean_charges_e": {"Pd": -0.31, "Sn": 0.83, "Se": -0.51}, "mean_basin_volumes_Å3": {"Pd": 19.2, "Sn": 20.8, "Se": 23.4}}, "structure": {"cell": {"a": 6.337, "b": 6.347, "c": 6.303}, "sites": [["Pd", "4a", 0.0003, 0.2438, 0], ["Sn", "4a", 0.118, 0.6292, 0.1172], ["Se", "4a", 0.1255, 0.1298, 0.3757]], "relaxed_in": "r²SCAN", "starting_structure": "a calculated one from the Alexandria database"}, "ground_state": {"method": "r²SCAN", "program": "our DFT code", "energy_above_hull_meV_per_atom": 0, "magnetic_order": "none"}, "notes_on_the_results": {"notes": ["The remaining notes are on the crystal's structure and ground state.", "The ground state's bands, in r²SCAN, touch or overlap only slightly, and that functional can close a real gap."]}, "run_times": {"this_property": ["Our DFT code, r²SCAN single point with Bader charges (12 atoms, 360 k-points): 24 s on 16 vCPUs (AMD EPYC)."]}}